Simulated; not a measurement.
{"series": "The ions of Ti(OEt)ₙ, in the gas", "what_changes": "the number of OEt ligands, n", "about": "These values are gathered from the members' own records, and the series may have further members that aren't given here. A pair of members is compared in the methods that have both. The methods disagree on it if two put it in opposite orders, each by more than any stated margin, and it's otherwise too close to tell if one is within that margin. Signs are counted likewise. A percentage is null where the mean size is within the margin. Agreement between methods doesn't show that they're right.", "quantities": [{"quantity": "the vertical ionisation energy, in eV", "methods_and_checks": ["Single points in PySCF, in a triple-zeta basis with diffuse functions (quadruple zeta for CCSD(T)), on ωB97X-D3(BJ) structures, with a shared spin–orbit shift and, unless the value is vertical, zero-point energy. A member may never have been made. The check that follows covers only the members that are marked as within it. On 24 measured vertical ionisation energies of transition metals' compounds (d⁰ and d¹⁰ halides and oxides, metallocenes and two carbonyls), ωB97M-V is off by a mean of 0.22 eV (2.3%), which passes the limit of 5% that was set beforehand, as do its trends."], "members": [{"member": "Ti(OEt)", "note": "The methods disagree on the spin of Ti(OEt): the doublet is lower in ωB97M-V, by up to 0.07 eV. The relaxed Ti(OEt) is taken as the quartet in every method.", "ωB97M-V": 6.15, "PBE0-D3(BJ)": 6.23, "r²SCAN-D4": 6.15, "B2GP-PLYP-D3(BJ)": 6.14, "CCSD(T)": 6.15}, {"member": "Ti(OEt)2", "ωB97M-V": 6.44, "PBE0-D3(BJ)": 6.46, "r²SCAN-D4": 6.45, "B2GP-PLYP-D3(BJ)": 6.41, "CCSD(T)": 6.49}, {"member": "Ti(OEt)3", "ωB97M-V": 6.92, "PBE0-D3(BJ)": 6.73, "r²SCAN-D4": 6.45, "B2GP-PLYP-D3(BJ)": 6.48}, {"member": "Ti(OEt)4", "ωB97M-V": 9.52, "PBE0-D3(BJ)": 8.97, "r²SCAN-D4": 8.53, "B2GP-PLYP-D3(BJ)": 9.57}], "agreement": {"margin": 0.05, "all methods": {"on_each_member's_sign": {"agree": 4, "disagree": 0}, "on_each_pair's_order": {"agree": 5, "disagree": 0, "too_close_to_tell": 1}}, "PBE0-D3(BJ) against ωB97M-V": {"on_each_member's_sign": {"agree": 4, "disagree": 0}, "on_each_pair's_order": {"agree": 6, "disagree": 0}, "mean_difference": -0.16, "mean_absolute_difference_as_percent_of_the_mean_size": 2.9, "mean_absolute_difference_in_changes_between_members_as_percent_of_their_mean_size": 19.8}, "r²SCAN-D4 against ωB97M-V": {"on_each_member's_sign": {"agree": 4, "disagree": 0}, "on_each_pair's_order": {"agree": 5, "disagree": 0, "too_close_to_tell": 1}, "mean_difference": -0.363, "mean_absolute_difference_as_percent_of_the_mean_size": 5.1, "mean_absolute_difference_in_changes_between_members_as_percent_of_their_mean_size": 32.8}, "B2GP-PLYP-D3(BJ) against ωB97M-V": {"on_each_member's_sign": {"agree": 4, "disagree": 0}, "on_each_pair's_order": {"agree": 6, "disagree": 0}, "mean_difference": -0.107, "mean_absolute_difference_as_percent_of_the_mean_size": 1.8, "mean_absolute_difference_in_changes_between_members_as_percent_of_their_mean_size": 14.1}, "CCSD(T) against ωB97M-V": {"on_each_member's_sign": {"agree": 2, "disagree": 0}, "on_each_pair's_order": {"agree": 1, "disagree": 0}, "mean_difference": 0.025, "mean_absolute_difference_as_percent_of_the_mean_size": 0.4, "mean_absolute_difference_in_changes_between_members_as_percent_of_their_mean_size": 17.2}}}, {"quantity": "the adiabatic ionisation energy, in eV", "methods_and_checks": ["Single points in PySCF, in a triple-zeta basis with diffuse functions (quadruple zeta for CCSD(T)), on ωB97X-D3(BJ) structures, with a shared spin–orbit shift and, unless the value is vertical, zero-point energy. A member may never have been made. Each ion has the lowest form that any start reached. Other isomers weren't searched for, and may lie lower. The check that follows covers only the members that are marked as within it. On 23 measured adiabatic ionisation energies of transition metals' compounds (small oxides, carbonyls, Cp compounds and three monofluorides), ωB97M-V is off by a mean of 0.22 eV (2.9%), which passes the limit of 5% that was set beforehand, as do its trends."], "members": [{"member": "Ti(OEt)", "note": "The methods disagree on the spin of Ti(OEt): the doublet is lower in ωB97M-V, by up to 0.07 eV. The relaxed Ti(OEt) is taken as the quartet in every method.", "ωB97M-V": 5.97, "PBE0-D3(BJ)": 6.03, "r²SCAN-D4": 5.95, "B2GP-PLYP-D3(BJ)": 5.89, "CCSD(T)": 5.92}, {"member": "Ti(OEt)2", "ωB97M-V": 6.23, "PBE0-D3(BJ)": 6.23, "r²SCAN-D4": 6.16, "B2GP-PLYP-D3(BJ)": 6.21, "CCSD(T)": 6.24}, {"member": "Ti(OEt)3", "ωB97M-V": 6.59, "PBE0-D3(BJ)": 6.45, "r²SCAN-D4": 6.2, "B2GP-PLYP-D3(BJ)": 6.24}, {"member": "Ti(OEt)4", "ωB97M-V": 8.59, "PBE0-D3(BJ)": 8.4, "r²SCAN-D4": 8.27, "B2GP-PLYP-D3(BJ)": 8.59}], "agreement": {"margin": 0.05, "all methods": {"on_each_member's_sign": {"agree": 4, "disagree": 0}, "on_each_pair's_order": {"agree": 5, "disagree": 0, "too_close_to_tell": 1}}, "PBE0-D3(BJ) against ωB97M-V": {"on_each_member's_sign": {"agree": 4, "disagree": 0}, "on_each_pair's_order": {"agree": 6, "disagree": 0}, "mean_difference": -0.0675, "mean_absolute_difference_as_percent_of_the_mean_size": 1.4, "mean_absolute_difference_in_changes_between_members_as_percent_of_their_mean_size": 10.8}, "r²SCAN-D4 against ωB97M-V": {"on_each_member's_sign": {"agree": 4, "disagree": 0}, "on_each_pair's_order": {"agree": 5, "disagree": 0, "too_close_to_tell": 1}, "mean_difference": -0.2, "mean_absolute_difference_as_percent_of_the_mean_size": 2.9, "mean_absolute_difference_in_changes_between_members_as_percent_of_their_mean_size": 16.5}, "B2GP-PLYP-D3(BJ) against ωB97M-V": {"on_each_member's_sign": {"agree": 4, "disagree": 0}, "on_each_pair's_order": {"agree": 5, "disagree": 0, "too_close_to_tell": 1}, "mean_difference": -0.113, "mean_absolute_difference_as_percent_of_the_mean_size": 1.6, "mean_absolute_difference_in_changes_between_members_as_percent_of_their_mean_size": 13.5}, "CCSD(T) against ωB97M-V": {"on_each_member's_sign": {"agree": 2, "disagree": 0}, "on_each_pair's_order": {"agree": 1, "disagree": 0}, "mean_difference": -0.02, "mean_absolute_difference_as_percent_of_the_mean_size": 0.5, "mean_absolute_difference_in_changes_between_members_as_percent_of_their_mean_size": 23.1}}}, {"quantity": "the adiabatic electron affinity, in eV", "methods_and_checks": ["Single points in PySCF, in a triple-zeta basis with diffuse functions (quadruple zeta for CCSD(T)), on ωB97X-D3(BJ) structures, with a shared spin–orbit shift and, unless the value is vertical, zero-point energy. A member may never have been made. Each ion has the lowest form that any start reached. Other isomers weren't searched for, and may lie lower. The check that follows covers only the members that are marked as within it. On 36 measured adiabatic electron affinities of transition metals' compounds (mostly oxides and carbonyls, with only two halides), ωB97M-V is off by a mean of 0.20 eV (9.8%), which passes the limit of 12% that was set beforehand, as do its trends."], "members": [{"member": "Ti(OEt)", "note": "The methods disagree on the spin of Ti(OEt): the doublet is lower in ωB97M-V, by up to 0.07 eV. The relaxed Ti(OEt) is taken as the quartet in every method.", "ωB97M-V": 0.78, "PBE0-D3(BJ)": 0.61, "r²SCAN-D4": 0.56, "B2GP-PLYP-D3(BJ)": 0.72, "CCSD(T)": 0.9}, {"member": "Ti(OEt)2", "note": "In the reference determinant of B2GP-PLYP-D3(BJ), Ti(OEt)2⁻ is a mixture of spins (⟨S²⟩ is 1.05, against 0.75 for a pure doublet), which makes B2GP-PLYP-D3(BJ) less sure.", "ωB97M-V": 0.61, "PBE0-D3(BJ)": 0.39, "r²SCAN-D4": 0.35, "B2GP-PLYP-D3(BJ)": 0.41, "CCSD(T)": 0.59}, {"member": "Ti(OEt)3", "ωB97M-V": 0.12, "PBE0-D3(BJ)": -0.05, "r²SCAN-D4": 0.0, "B2GP-PLYP-D3(BJ)": 0.01}, {"member": "Ti(OEt)4", "ωB97M-V": 0.57, "PBE0-D3(BJ)": 0.36, "r²SCAN-D4": 0.08, "B2GP-PLYP-D3(BJ)": 0.21}], "agreement": {"margin": 0.05, "all methods": {"on_each_member's_sign": {"agree": 3, "disagree": 0, "too_close_to_tell": 1}, "on_each_pair's_order": {"agree": 5, "disagree": 0, "too_close_to_tell": 1}}, "PBE0-D3(BJ) against ωB97M-V": {"on_each_member's_sign": {"agree": 3, "disagree": 0, "too_close_to_tell": 1}, "on_each_pair's_order": {"agree": 5, "disagree": 0, "too_close_to_tell": 1}, "mean_difference": -0.193, "mean_absolute_difference_as_percent_of_the_mean_size": 37.0, "mean_absolute_difference_in_changes_between_members_as_percent_of_their_mean_size": 9.4}, "r²SCAN-D4 against ωB97M-V": {"on_each_member's_sign": {"agree": 3, "disagree": 0, "too_close_to_tell": 1}, "on_each_pair's_order": {"agree": 5, "disagree": 0, "too_close_to_tell": 1}, "mean_difference": -0.272, "mean_absolute_difference_as_percent_of_the_mean_size": 52.4, "mean_absolute_difference_in_changes_between_members_as_percent_of_their_mean_size": 56.9}, "B2GP-PLYP-D3(BJ) against ωB97M-V": {"on_each_member's_sign": {"agree": 3, "disagree": 0, "too_close_to_tell": 1}, "on_each_pair's_order": {"agree": 5, "disagree": 0, "too_close_to_tell": 1}, "mean_difference": -0.183, "mean_absolute_difference_as_percent_of_the_mean_size": 35.1, "mean_absolute_difference_in_changes_between_members_as_percent_of_their_mean_size": 49.0}, "CCSD(T) against ωB97M-V": {"on_each_member's_sign": {"agree": 2, "disagree": 0}, "on_each_pair's_order": {"agree": 1, "disagree": 0}, "mean_difference": 0.05, "mean_absolute_difference_as_percent_of_the_mean_size": 10.1, "mean_absolute_difference_in_changes_between_members_as_percent_of_their_mean_size": 82.4}}}, {"quantity": "the peak of the total cross section for ionisation by electrons, in Å²", "methods_and_checks": ["The binary-encounter-Bethe (BEB) model, on PySCF's Hartree–Fock orbitals with its threshold moved to DFT's ionisation energy, or on G₀W₀'s levels from ωB97X-D3(BJ). Both have core potentials beyond Ne. On 1 measured peak cross section of a transition metal's compound, BEB on Hartree–Fock's levels is off by 0.30 Å² (2.0%), but that is too few to judge."], "members": [{"member": "Ti(OEt)", "note": "The methods disagree on the spin of Ti(OEt): the doublet is lower in ωB97M-V, by up to 0.07 eV. The relaxed Ti(OEt) is taken as the quartet in every method.", "BEB on Hartree–Fock's levels": 11.9, "BEB on G₀W₀'s levels": 13.3}, {"member": "Ti(OEt)2", "BEB on Hartree–Fock's levels": 17.5, "BEB on G₀W₀'s levels": 20.2}, {"member": "Ti(OEt)3", "BEB on Hartree–Fock's levels": 23.7, "BEB on G₀W₀'s levels": 27.5}, {"member": "Ti(OEt)4", "BEB on Hartree–Fock's levels": 29.6, "BEB on G₀W₀'s levels": 34.9}], "agreement": {"BEB on G₀W₀'s levels against BEB on Hartree–Fock's levels": {"on_each_member's_sign": {"agree": 4, "disagree": 0}, "on_each_pair's_order": {"agree": 6, "disagree": 0}, "mean_difference": 3.3, "mean_absolute_difference_as_percent_of_the_mean_size": 16.0, "mean_absolute_difference_in_changes_between_members_as_percent_of_their_mean_size": 21.6}}}, {"quantity": "the mean static electronic polarisability, in Å³", "methods_and_checks": ["ωB97M-V without its VV10 term, in PySCF, with all electrons in x2c-TZVPPall and diffuse functions. The polarisability is the electronic part alone, from the dipole in small static fields. The check that follows covers only the members that are marked as within it. On 16 measured polarisabilities (of hydrides, halides, three metallocenes and OsO4), ωB97M-V is off by a mean of 0.31 Å³ (3.6%), which passes the limit of 6% that was set beforehand, as do its trends."], "members": [{"member": "Ti(OEt)", "note": "The methods disagree on the spin of Ti(OEt): the doublet is lower in ωB97M-V, by up to 0.07 eV. The relaxed Ti(OEt) is taken as the quartet in every method.", "ωB97M-V": 19.2}, {"member": "Ti(OEt)2", "ωB97M-V": 16.8}, {"member": "Ti(OEt)3", "ωB97M-V": 19.4}, {"member": "Ti(OEt)4", "ωB97M-V": 23.3}]}]}